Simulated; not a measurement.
{"material": "amorphous Be₀.₉Ti₀.₁O₁.₁ on monolayer WSe₂", "family": "amorphous insulators on monolayer channels", "design": {"channel": "WSe2", "host": "Be", "guest": "Ti", "share": 0.1, "nitrogen": 0}, "what": "one periodic stack of amorphous Be₀.₉Ti₀.₁O₁.₁ and monolayer WSe₂, with two interfaces", "formula": "Be72Ti8W12H8O92Se24", "method": "A stack is periodic, with one perfect trigonal prismatic sheet of 12 formula units between the two faces of a film of the insulator. The film was melted and quenched alone by the learned potential PET-MAD, with every mass set to 25 u, and four hydrogens on each face, which extra anions balance (two H₂O in an oxide). Restraints kept it within 21 Å, the anions apart, and each hydrogen on an anion near its face. That potential, with D3's dispersion, laid the sheet on the film and set the stack's height. Then r²SCAN+rVV10 relaxed its atoms for up to about eight steps at Γ, and r²SCAN at one other k-point lined up the sheet and the film's middle by the potentials at their atoms. The insulator's edges are medians over 6 cells of the glass alone, which PET-MAD quenched and r²SCAN relaxed. They are from PBE0 with 1/ε∞ of exact exchange, in one snapshot of PET-MAD's zero-point and 300 K vibrations. The sheet is cut from the 2H crystal, as r²SCAN+rVV10 relaxes that. Its edges are the free sheet's in HSE06, each moved as spin–orbit coupling moves r²SCAN's. The code is our DFT code, but for the crystal, the spin–orbit shifts and the glass's ε∞, which are VASP's.", "check_against_measurements": {"summary": "This method failed its check, against 20 barriers for holes by photoemission on MoS₂ and WS₂ of one or more layers. A change of insulator was 1.31 eV off (root mean square), where 0.5 was allowed and predicting no change gives 1.28. The values were 1.0 eV off, and the worst, one each of TiO₂ and ZnO, 2.5 eV. Three changes of channel on silica were 0.95 eV off, against 0.57. Six conduction edges by internal photoemission were from 0.4 eV too low to 1.4 eV too high. These figures are from before hydrogen was tethered to the anions in the melt. The channel's gap, which the barrier for electrons subtracts, is unchecked, as are the density, the permittivity and the bonds.", "properties": {}}, "caveats": ["The barriers rest on the dipoles of the film's faces, which the potential and the assumed amount of hydrogen set, and the standard errors leave that out. The potential feels no long-range field, and nothing keeps a film unpolarised. So a stack's barriers are for the film's middle, between faces whose own can differ by 2 eV. An insulator that is grown on a sheet may meet it quite differently, and its screening of the sheet's gap isn't included.", "A stack has a gap if r²SCAN gives it over 0.3 eV at its one k-point. The others are averaged in, and the mean is unsound if they are the majority.", "By our own rule, a cell is partly crystallised if its cations' strongest Bragg peak is over half a perfect crystal's. Glassy ones have 0.15 to 0.4 of it, and some lie between.", "The hybrid's gaps of these glasses can miss those of real films by about 2 eV either way. Silica's is 9.9 eV against a measured 8.9 (Afanas'ev and Stesmans, 2000).", "The quick quench leaves defects in some films, such as molecules of water, or silicon with under four anions."], "this_stack": {"electron_barrier_ev": 1.844, "hole_barrier_ev": 3.068, "r2scan_gap_at_one_k_point_ev": 1.982}, "mean_of_all_stacks": {"electron_barrier_ev": 1.904, "hole_barrier_ev": 3.011, "percent_with_a_gap": 100.0}, "partly_crystallised": false, "strongest_bragg_peak_of_the_cations": 0.123, "closest_pair_across_without_hydrogen": {"atoms": "Se–Be", "angstrom": 2.67}, "hydrogens_on_no_anion": 0, "oxygens_with_two_or_more_hydrogens": 1, "quench_ps": 15.3, "structure_from_learned_potential": {"lattice_angstrom": [[11.424, 0.0, 0.0], [-5.712, 9.894, 0.0], [0.0, 0.0, 23.07]], "sites_fractional": [["W", 0.1858, 0.6768, 0.0655], ["Se", 0.8548, 0.3445, 0.9948], ["Se", 0.8524, 0.3434, 0.1383], ["W", 0.3532, 0.0093, 0.0648], ["Se", 0.0187, 0.6766, 0.9935], ["Se", 0.0193, 0.6776, 0.1379], ["W", 0.1848, 0.1763, 0.0656], ["Se", 0.8521, 0.8436, 0.9931], ["Se", 0.8529, 0.8442, 0.1377], ["W", 0.3519, 0.5106, 0.0661], ["Se", 0.0197, 0.1776, 0.9933], ["Se", 0.019, 0.1759, 0.1383], ["W", 0.5194, 0.845, 0.0651], ["Se", 0.1863, 0.5097, 0.9937], ["Se", 0.1858, 0.5115, 0.1381], ["W", 0.5197, 0.3433, 0.0664], ["Se", 0.1849, 0.0097, 0.9933], ["Se", 0.1872, 0.0094, 0.1362], ["W", 0.6866, 0.6777, 0.0659], ["Se", 0.3538, 0.3441, 0.9951], ["Se", 0.3512, 0.3422, 0.1376], ["W", 0.8526, 0.0104, 0.0655], ["Se", 0.5191, 0.6766, 0.9937], ["Se", 0.5198, 0.6791, 0.137], ["W", 0.686, 0.1763, 0.0657], ["Se", 0.3522, 0.8425, 0.9927], ["Se", 0.3524, 0.8436, 0.1375], ["W", 0.8525, 0.5107, 0.0662], ["Se", 0.5201, 0.1775, 0.9937], ["Se", 0.5184, 0.175, 0.1375], ["W", 0.0181, 0.8431, 0.0654], ["Se", 0.6851, 0.5101, 0.9945], ["Se", 0.6858, 0.5107, 0.1383], ["W", 0.0204, 0.3435, 0.0664], ["Se", 0.6867, 0.0109, 0.9931], ["Se", 0.6859, 0.0102, 0.1378], ["Ti", 0.9627, 0.3864, 0.3733], ["Be", 0.7703, 0.4622, 0.3515], ["O", 0.5414, 0.5727, 0.353], ["O", 0.6107, 0.2828, 0.2682], ["Be", 0.3761, 0.0893, 0.6224], ["Be", 0.8915, 0.132, 0.455], ["Ti", 0.0889, 0.6799, 0.3343], ["O", 0.0945, 0.061, 0.8358], ["O", 0.004, 0.4915, 0.6492], ["O", 0.4079, 0.6065, 0.7689], ["O", 0.5705, 0.0952, 0.8548], ["Be", 0.2022, 0.9225, 0.4068], ["O", 0.0486, 0.6785, 0.508], ["Be", 0.9843, 0.3346, 0.81], ["O", 0.0058, 0.0606, 0.5954], ["Be", 0.0913, 0.64, 0.4475], ["O", 0.447, 0.2342, 0.6579], ["Be", 0.9971, 0.6122, 0.624], ["Be", 0.9786, 0.1483, 0.7459], ["Be", 0.7162, 0.2109, 0.8383], ["Be", 0.6434, 0.2107, 0.3295], ["O", 0.7244, 0.7319, 0.631], ["O", 0.0573, 0.4676, 0.8549], ["O", 0.7379, 0.7411, 0.2783], ["O", 0.5217, 0.3072, 0.8629], ["Be", 0.5837, 0.9593, 0.3502], ["Be", 0.2589, 0.5166, 0.4202], ["O", 0.7533, 0.9315, 0.5614], ["O", 0.8578, 0.2547, 0.8577], ["O", 0.9254, 0.5539, 0.3903], ["O", 0.7488, 0.5389, 0.2987], ["O", 0.1558, 0.0093, 0.5245], ["O", 0.4967, 0.5072, 0.2528], ["O", 0.1857, 0.1675, 0.4313], ["O", 0.5863, 0.1951, 0.4713], ["Be", 0.1236, 0.0339, 0.5852], ["O", 0.2488, 0.5112, 0.5916], ["O", 0.7944, 0.6869, 0.4176], ["Be", 0.7659, 0.9273, 0.7925], ["O", 0.3282, 0.754, 0.6987], ["O", 0.3367, 0.8306, 0.8068], ["Be", 0.5643, 0.2948, 0.4251], ["Ti", 0.6773, 0.4458, 0.8139], ["Be", 0.617, 0.7433, 0.6694], ["O", 0.5952, 0.3598, 0.561], ["O", 0.4099, 0.1039, 0.5557], ["Be", 0.366, 0.1439, 0.3386], ["O", 0.5492, 0.5191, 0.8215], ["Be", 0.9332, 0.7957, 0.3942], ["O", 0.9481, 0.2766, 0.3011], ["Be", 0.2445, 0.7436, 0.7566], ["O", 0.12, 0.5224, 0.4284], ["O", 0.749, 0.0861, 0.4754], ["Be", 0.7424, 0.6593, 0.4852], ["O", 0.5386, 0.8016, 0.4863], ["Be", 0.4774, 0.9011, 0.6813], ["O", 0.0762, 0.2667, 0.791], ["Be", 0.9065, 0.0226, 0.5445], ["O", 0.0658, 0.1264, 0.3428], ["Be", 0.1165, 0.2435, 0.3913], ["Be", 0.1772, 0.3437, 0.7298], ["O", 0.0716, 0.8437, 0.8104], ["O", 0.9715, 0.7772, 0.3292], ["Be", 0.0868, 0.3931, 0.2817], ["O", 0.6701, 0.0916, 0.3167], ["O", 0.6521, 0.7036, 0.7399], ["O", 0.5652, 0.0071, 0.7339], ["Be", 0.2707, 0.8091, 0.6472], ["O", 0.0897, 0.6447, 0.7551], ["Be", 0.1167, 0.9007, 0.2964], ["Ti", 0.8468, 0.2999, 0.6251], ["O", 0.6051, 0.8798, 0.6612], ["O", 0.0895, 0.1857, 0.6966], ["O", 0.2868, 0.3058, 0.862], ["Be", 0.4383, 0.9729, 0.5654], ["O", 0.2417, 0.3979, 0.3742], ["Be", 0.628, 0.5638, 0.405], ["Be", 0.6, 0.3468, 0.6825], ["O", 0.2717, 0.0813, 0.7574], ["Be", 0.9071, 0.6617, 0.5343], ["O", 0.8409, 0.7621, 0.5302], ["O", 0.5968, 0.8332, 0.332], ["O", 0.768, 0.1185, 0.6458], ["O", 0.4033, 0.6693, 0.4058], ["O", 0.0574, 0.9776, 0.2563], ["O", 0.3351, 0.4927, 0.4798], ["Be", 0.7727, 0.8068, 0.5745], ["Be", 0.5103, 0.2363, 0.5208], ["Be", 0.3116, 0.1725, 0.4538], ["Be", 0.4516, 0.4407, 0.4929], ["O", 0.663, 0.4427, 0.4025], ["Be", 0.0005, 0.7003, 0.7833], ["Ti", 0.3387, 0.4007, 0.3078], ["O", 0.3991, 0.9523, 0.6372], ["O", 0.8244, 0.0453, 0.7488], ["O", 0.832, 0.6202, 0.7822], ["O", 0.9814, 0.2537, 0.4139], ["Be", 0.4439, 0.3825, 0.8498], ["O", 0.9546, 0.0545, 0.4833], ["O", 0.2125, 0.3903, 0.2589], ["Be", 0.627, 0.5873, 0.2934], ["Be", 0.7955, 0.3355, 0.7382], ["Be", 0.8186, 0.1317, 0.2997], ["Be", 0.1285, 0.0585, 0.3783], ["O", 0.9391, 0.3671, 0.7491], ["O", 0.4083, 0.4318, 0.5707], ["Be", 0.8101, 0.5481, 0.432], ["Be", 0.9846, 0.0466, 0.2919], ["Be", 0.1983, 0.004, 0.8156], ["Be", 0.7787, 0.7212, 0.7754], ["O", 0.3077, 0.867, 0.5296], ["O", 0.5038, 0.1782, 0.3699], ["O", 0.1845, 0.4777, 0.7039], ["Be", 0.5095, 0.3876, 0.6026], ["Be", 0.4597, 0.8174, 0.4352], ["O", 0.2261, 0.0094, 0.3448], ["Be", 0.1471, 0.2097, 0.8305], ["O", 0.5918, 0.0164, 0.5555], ["O", 0.1722, 0.7699, 0.4017], ["O", 0.2176, 0.0506, 0.6367], ["O", 0.7921, 0.5374, 0.4977], ["O", 0.7335, 0.331, 0.6787], ["O", 0.5771, 0.3915, 0.7461], ["Be", 0.4791, 0.6494, 0.4673], ["O", 0.8371, 0.0094, 0.2828], ["O", 0.3181, 0.0423, 0.865], ["Be", 0.6838, 0.1579, 0.5089], ["Be", 0.7378, 0.6043, 0.6296], ["Be", 0.9106, 0.4028, 0.8781], ["Be", 0.4769, 0.0704, 0.4239], ["Be", 0.471, 0.1545, 0.8628], ["Be", 0.1219, 0.4493, 0.6342], ["Be", 0.3396, 0.6122, 0.7098], ["O", 0.443, 0.3019, 0.47], ["Ti", 0.5001, 0.5051, 0.7317], ["O", 0.0838, 0.5178, 0.3123], ["O", 0.8575, 0.5886, 0.6015], ["Be", 0.9896, 0.9142, 0.824], ["O", 0.4926, 0.9471, 0.403], ["Be", 0.7458, 0.4272, 0.5471], ["O", 0.5789, 0.583, 0.4711], ["O", 0.1667, 0.7975, 0.2785], ["Be", 0.0736, 0.0278, 0.4723], ["Be", 0.2867, 0.9934, 0.5143], ["O", 0.3648, 0.2592, 0.3054], ["O", 0.0143, 0.297, 0.6165], ["Be", 0.7233, 0.8628, 0.2948], ["Ti", 0.511, 0.9431, 0.8058], ["Be", 0.1679, 0.761, 0.5486], ["Be", 0.2867, 0.4541, 0.5406], ["O", 0.6029, 0.4828, 0.6543], ["Be", 0.5127, 0.6934, 0.3597], ["Be", 0.5486, 0.7106, 0.7868], ["Ti", 0.275, 0.1714, 0.6978], ["O", 0.3249, 0.3556, 0.7267], ["O", 0.053, 0.9211, 0.4204], ["Be", 0.0248, 0.1741, 0.6348], ["O", 0.6122, 0.8556, 0.8144], ["Be", 0.3826, 0.525, 0.6146], ["O", 0.789, 0.3074, 0.5535], ["O", 0.3235, 0.0368, 0.4466], ["O", 0.8228, 0.4746, 0.8784], ["O", 0.7108, 0.3084, 0.7937], ["O", 0.1367, 0.741, 0.6157], ["Be", 0.6528, 0.9446, 0.5101], ["Be", 0.0518, 0.5016, 0.719], ["O", 0.4574, 0.6062, 0.667], ["Be", 0.6773, 0.9862, 0.6045], ["Be", 0.8367, 0.6945, 0.2954], ["O", 0.7809, 0.3302, 0.3549], ["O", 0.8415, 0.8539, 0.8099], ["Be", 0.7078, 0.0239, 0.7015], ["H", 0.6749, 0.3817, 0.2674], ["H", 0.4885, 0.5512, 0.2188], ["H", 0.5235, 0.2796, 0.2724], ["H", 0.1306, 0.048, 0.2344], ["H", 0.3057, 0.9569, 0.8783], ["H", 0.2806, 0.2469, 0.8935], ["H", 0.8606, 0.5571, 0.9006], ["H", 0.1043, 0.5562, 0.8379]]}, "structure_after_r2scan": {"lattice_angstrom": [[11.424, 0.0, 0.0], [-5.712, 9.894, 0.0], [0.0, 0.0, 23.07]], "sites_fractional": [["W", 0.2064, 0.6987, 0.0646], ["Se", 0.8766, 0.3669, 0.9942], ["Se", 0.8735, 0.3656, 0.1374], ["W", 0.3736, 0.0318, 0.0636], ["Se", 0.0395, 0.6988, 0.9921], ["Se", 0.0402, 0.6995, 0.1376], ["W", 0.2056, 0.1985, 0.0645], ["Se", 0.8727, 0.8653, 0.992], ["Se", 0.8736, 0.8661, 0.1375], ["W", 0.3734, 0.5331, 0.0655], ["Se", 0.0399, 0.1997, 0.992], ["Se", 0.0398, 0.1976, 0.1377], ["W", 0.5404, 0.8669, 0.0642], ["Se", 0.2079, 0.5322, 0.9925], ["Se", 0.2075, 0.5343, 0.138], ["W", 0.5408, 0.3652, 0.0651], ["Se", 0.2048, 0.0318, 0.9923], ["Se", 0.2083, 0.0321, 0.1358], ["W", 0.7071, 0.6997, 0.0652], ["Se", 0.3753, 0.3673, 0.9936], ["Se", 0.372, 0.363, 0.1367], ["W", 0.8733, 0.0323, 0.0646], ["Se", 0.5401, 0.699, 0.9925], ["Se", 0.541, 0.7018, 0.1369], ["W", 0.7068, 0.1978, 0.0646], ["Se", 0.373, 0.8646, 0.9914], ["Se", 0.3732, 0.8661, 0.1367], ["W", 0.8735, 0.5335, 0.0653], ["Se", 0.5412, 0.1995, 0.9922], ["Se", 0.5392, 0.1966, 0.1365], ["W", 0.0389, 0.8651, 0.0647], ["Se", 0.706, 0.5332, 0.9932], ["Se", 0.7066, 0.5324, 0.1379], ["W", 0.0426, 0.3662, 0.0656], ["Se", 0.7072, 0.0323, 0.9916], ["Se", 0.7069, 0.0324, 0.1373], ["Ti", 0.9572, 0.3827, 0.3723], ["Be", 0.7668, 0.4596, 0.351], ["O", 0.54, 0.5719, 0.3527], ["O", 0.6085, 0.28, 0.2676], ["Be", 0.3736, 0.0833, 0.6245], ["Be", 0.8866, 0.1287, 0.4548], ["Ti", 0.0866, 0.676, 0.3351], ["O", 0.0866, 0.0514, 0.8384], ["O", 0.9997, 0.4854, 0.6497], ["O", 0.4019, 0.5969, 0.7702], ["O", 0.5662, 0.088, 0.8549], ["Be", 0.1977, 0.9208, 0.4069], ["O", 0.0458, 0.6757, 0.5092], ["Be", 0.9801, 0.3284, 0.8114], ["O", 0.9993, 0.0523, 0.5968], ["Be", 0.0936, 0.6416, 0.4494], ["O", 0.4463, 0.214, 0.6663], ["Be", 0.9972, 0.6107, 0.6265], ["Be", 0.9726, 0.1412, 0.7473], ["Be", 0.7111, 0.205, 0.8383], ["Be", 0.6392, 0.207, 0.3283], ["O", 0.7205, 0.7292, 0.6325], ["O", 0.0544, 0.4601, 0.857], ["O", 0.7342, 0.7382, 0.2771], ["O", 0.5168, 0.2989, 0.8619], ["Be", 0.5797, 0.9563, 0.349], ["Be", 0.2538, 0.5147, 0.4181], ["O", 0.7481, 0.9273, 0.5618], ["O", 0.8524, 0.2501, 0.8581], ["O", 0.9189, 0.5508, 0.3878], ["O", 0.743, 0.5351, 0.2981], ["O", 0.1512, 0.0059, 0.5249], ["O", 0.4889, 0.5087, 0.2524], ["O", 0.1807, 0.1655, 0.431], ["O", 0.5818, 0.1926, 0.4714], ["Be", 0.1186, 0.0277, 0.5862], ["O", 0.2429, 0.5061, 0.592], ["O", 0.7924, 0.6843, 0.4179], ["Be", 0.7596, 0.9195, 0.7945], ["O", 0.3253, 0.748, 0.7007], ["O", 0.3307, 0.8204, 0.809], ["Be", 0.5605, 0.2918, 0.4241], ["Ti", 0.6711, 0.4383, 0.8144], ["Be", 0.6122, 0.7387, 0.6706], ["O", 0.5906, 0.3561, 0.5593], ["O", 0.4059, 0.1001, 0.5571], ["Be", 0.3615, 0.1412, 0.3374], ["O", 0.5435, 0.512, 0.8229], ["Be", 0.93, 0.7934, 0.3932], ["O", 0.9425, 0.2733, 0.3012], ["Be", 0.2392, 0.7366, 0.7581], ["O", 0.1166, 0.523, 0.4267], ["O", 0.7429, 0.0805, 0.4745], ["Be", 0.7383, 0.6595, 0.4843], ["O", 0.5353, 0.799, 0.4847], ["Be", 0.4741, 0.8955, 0.6829], ["O", 0.0712, 0.2592, 0.7926], ["Be", 0.9017, 0.019, 0.5454], ["O", 0.0624, 0.1247, 0.3417], ["Be", 0.111, 0.2408, 0.3902], ["Be", 0.1713, 0.3343, 0.73], ["O", 0.0652, 0.8346, 0.8121], ["O", 0.9673, 0.7754, 0.3285], ["Be", 0.0807, 0.3888, 0.2806], ["O", 0.666, 0.0881, 0.3157], ["O", 0.6454, 0.6947, 0.741], ["O", 0.5595, 0.9996, 0.7357], ["Be", 0.2695, 0.8022, 0.6486], ["O", 0.0848, 0.6376, 0.7552], ["Be", 0.1119, 0.8969, 0.2962], ["Ti", 0.8425, 0.2947, 0.6254], ["O", 0.6011, 0.8749, 0.6623], ["O", 0.082, 0.1797, 0.6978], ["O", 0.2814, 0.2935, 0.8632], ["Be", 0.4341, 0.9677, 0.5658], ["O", 0.235, 0.3954, 0.3721], ["Be", 0.6255, 0.5612, 0.4038], ["Be", 0.5953, 0.3393, 0.6816], ["O", 0.2633, 0.0709, 0.7599], ["Be", 0.9023, 0.6565, 0.5369], ["O", 0.8332, 0.7562, 0.5307], ["O", 0.5948, 0.8315, 0.3317], ["O", 0.7622, 0.1135, 0.6472], ["O", 0.3997, 0.6672, 0.4041], ["O", 0.061, 0.9798, 0.2551], ["O", 0.3293, 0.49, 0.4779], ["Be", 0.7679, 0.8029, 0.5756], ["Be", 0.5018, 0.2304, 0.5207], ["Be", 0.306, 0.17, 0.4535], ["Be", 0.445, 0.4391, 0.4894], ["O", 0.6597, 0.4399, 0.4026], ["Be", 0.9945, 0.6919, 0.7842], ["Ti", 0.3299, 0.3951, 0.3051], ["O", 0.3965, 0.9446, 0.6376], ["O", 0.8178, 0.0381, 0.7507], ["O", 0.8272, 0.6133, 0.7823], ["O", 0.9764, 0.2508, 0.4137], ["Be", 0.4384, 0.3751, 0.8515], ["O", 0.951, 0.0535, 0.4844], ["O", 0.2041, 0.3839, 0.2563], ["Be", 0.6221, 0.5851, 0.2924], ["Be", 0.7918, 0.3311, 0.7385], ["Be", 0.8142, 0.1273, 0.299], ["Be", 0.1237, 0.0563, 0.3778], ["O", 0.9347, 0.3605, 0.7499], ["O", 0.4115, 0.4407, 0.5688], ["Be", 0.8081, 0.5459, 0.432], ["Be", 0.9828, 0.0442, 0.2902], ["Be", 0.1907, 0.9944, 0.8179], ["Be", 0.7737, 0.7138, 0.7759], ["O", 0.3046, 0.8641, 0.5291], ["O", 0.4989, 0.1758, 0.3695], ["O", 0.1799, 0.4701, 0.7044], ["Be", 0.5225, 0.4131, 0.5951], ["Be", 0.4559, 0.8152, 0.4336], ["O", 0.222, 0.0068, 0.345], ["Be", 0.1391, 0.2006, 0.8329], ["O", 0.5874, 0.0116, 0.5557], ["O", 0.1669, 0.7686, 0.403], ["O", 0.2145, 0.0466, 0.6372], ["O", 0.7915, 0.5312, 0.4981], ["O", 0.7325, 0.3297, 0.6784], ["O", 0.5777, 0.3929, 0.7452], ["Be", 0.4759, 0.648, 0.4654], ["O", 0.8348, 0.0065, 0.282], ["O", 0.3136, 0.0342, 0.8659], ["Be", 0.6769, 0.1503, 0.5088], ["Be", 0.741, 0.6055, 0.6325], ["Be", 0.9069, 0.3977, 0.8797], ["Be", 0.4716, 0.0668, 0.4229], ["Be", 0.4663, 0.1459, 0.8625], ["Be", 0.1161, 0.4422, 0.6347], ["Be", 0.334, 0.6048, 0.7112], ["O", 0.4369, 0.2994, 0.4696], ["Ti", 0.4943, 0.4988, 0.732], ["O", 0.0786, 0.514, 0.3111], ["O", 0.8643, 0.6001, 0.6056], ["Be", 0.9825, 0.9047, 0.8258], ["O", 0.4872, 0.9442, 0.4016], ["Be", 0.7354, 0.4086, 0.54], ["O", 0.5747, 0.5806, 0.4696], ["O", 0.163, 0.7933, 0.2794], ["Be", 0.0686, 0.0249, 0.4726], ["Be", 0.2824, 0.9904, 0.5148], ["O", 0.3598, 0.2554, 0.3034], ["O", 0.0087, 0.2899, 0.617], ["Be", 0.7203, 0.8602, 0.2937], ["Ti", 0.5053, 0.9338, 0.8075], ["Be", 0.1659, 0.7577, 0.5495], ["Be", 0.285, 0.4583, 0.5393], ["O", 0.6001, 0.4781, 0.6525], ["Be", 0.5099, 0.6909, 0.3583], ["Be", 0.5424, 0.6991, 0.79], ["Ti", 0.2761, 0.1638, 0.6999], ["O", 0.3206, 0.3474, 0.7263], ["O", 0.0479, 0.9195, 0.4201], ["Be", 0.0189, 0.1668, 0.6361], ["O", 0.6056, 0.8457, 0.816], ["Be", 0.3774, 0.5231, 0.615], ["O", 0.7825, 0.2986, 0.5529], ["O", 0.3195, 0.0354, 0.4469], ["O", 0.8184, 0.4685, 0.8781], ["O", 0.7033, 0.3001, 0.7928], ["O", 0.138, 0.7357, 0.6165], ["Be", 0.6489, 0.9401, 0.5098], ["Be", 0.0473, 0.4948, 0.7199], ["O", 0.452, 0.6015, 0.6678], ["Be", 0.6721, 0.9816, 0.6053], ["Be", 0.8324, 0.6911, 0.2946], ["O", 0.7754, 0.3258, 0.355], ["O", 0.8348, 0.8453, 0.8109], ["Be", 0.7035, 0.0186, 0.7032], ["H", 0.6707, 0.3797, 0.2673], ["H", 0.4798, 0.5591, 0.221], ["H", 0.52, 0.2745, 0.2696], ["H", 0.1419, 0.0568, 0.24], ["H", 0.301, 0.949, 0.8799], ["H", 0.2762, 0.2297, 0.8924], ["H", 0.857, 0.5546, 0.8976], ["H", 0.108, 0.5508, 0.8427]]}, "definitions": "The barrier for holes is the channel's valence edge less the insulator's, and that for electrons is the insulator's conduction edge less the channel's. By our own rule, the glass's valence edge passes over one filled level for every 20 anions, which in oxides usually puts it 0.2 to 0.7 eV under the highest, and with nitrogen can put it further. Its conduction edge passes over up to as many empty levels that are spread over fewer than ten atoms.", "run_times": ["r²SCAN and HSE06 on the channel in our DFT code, 2 runs (3 to 12 atoms): 24 to 45 s each on 16 vCPUs (AMD EPYC, Intel Xeon).", "melt, quench and vibrations of the glass with PET-MAD, 6 runs (143 atoms): 4,485 to 5,767 s each on 4 vCPUs (AMD EPYC).", "r²SCAN relaxation of the glass in our DFT code, 6 runs (143 atoms): 129 to 551 s each on 16 vCPUs (AMD EPYC, Intel Xeon).", "levels of the glass in our DFT code, once with HSE06 and twice with dielectric-dependent PBE0, 6 runs (143 atoms): 207 to 788 s each on 16 vCPUs (AMD EPYC, Intel Xeon).", "melt and quench of the film with PET-MAD, 16 runs (180 atoms): 1,360 to 6,644 s each on 4 vCPUs (AMD EPYC, Intel Xeon).", "relaxation of the sheet on the film with PET-MAD and D3, 16 runs (216 atoms): 603 to 1,295 s each on 4 vCPUs (AMD EPYC).", "r²SCAN+rVV10 relaxation of the stack in our DFT code, 16 runs (216 atoms): 62 to 134 s each on 16 vCPUs (AMD EPYC, Intel Xeon)."]}